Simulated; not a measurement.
{"formula": "Y4GaS3", "space_group": "I4/mmm", "property": "relaxed structure and formation energy", "method": {"name": "r²SCAN", "program": "dft", "known_error": "On compounds other than oxides and halides in our tests, it missed measured formation enthalpies by 0.06 eV per atom and volumes by 1.6% on average. Its competing phases and elements may have used any of our builds. Put on one zero, their energies agreed within 0.13 meV per atom in nine of ten, but about one magnetic run in fifty ended in another state."}, "notes": ["A learned potential took the relaxation's first steps, and DFT finished it. No distortion of lower symmetry was looked for, except any that an order of spins or orbitals brings, so the crystal may be unstable against one.", "The hull is built from a list of measured and predicted phases of these elements, in the same method. Most of those were relaxed by a learned potential and then loosely by DFT, which in a few left the potential's cell as it was.", "In our tests the cohesive energies of 22 transition metals missed by 0.4 eV per atom on average, and a compound carries its elements' errors in proportion.", "The states at the Fermi level are averaged over about 0.1 eV.", "A label such as Y1 counts that element's sites, in the structure's order.", "The formation energy is relative to hcp Y (ferromagnetic in r²SCAN, unlike the real metal; the moments lower that metal by about 40 meV per Y atom), α-Ga and orthorhombic S₈.", "Our list of phases has no other structure of this formula, so none was compared."], "values": {"formation_energy_eV_per_atom": -1.93, "energy_above_hull_meV_per_atom": 0, "cohesive_energy_eV_per_atom": 5.45, "band_gap_eV": 0.0, "states_at_fermi_level_per_eV_per_atom": 0.23, "unenhanced_sommerfeld_coefficient_mJ_per_K2_per_mol_of_atoms": 0.55, "density_g_per_cm3": 4.84, "volume_Å3_per_atom": 22.35, "magnetic_order": "none", "dimensions_of_bonding": 3, "is_polar": false, "nearest_neighbours_Å": {"Y–Ga": 2.81, "Y–S": 2.81}, "neighbours": {"Y1": "2 Ga at 2.81 Å and 4 S (2 at 2.81 and 2 at 2.82 Å)", "Y2": "5 S at 2.81 Å and 1 Ga at 2.83 Å", "Ga": "6 Y (4 at 2.81 and 2 at 2.83 Å) [octahedron]", "S1": "6 Y at 2.81 Å", "S2": "6 Y (4 at 2.81 and 2 at 2.82 Å)"}, "shortest_distances_of_other_pairs_Å": {"Y–Y": 3.98}, "lowest_mixture_of_other_formulas": [{"formula": "Y5GaS4", "space_group": "I4/m", "share_of_atoms": 0.833, "formation_energy_eV_per_atom": -1.998, "structure_is_from": "Alexandria"}, {"formula": "Y2GaS", "space_group": "Cmcm", "share_of_atoms": 0.167, "formation_energy_eV_per_atom": -1.537, "structure_is_from": "Alexandria"}], "energy_above_that_mixture_meV_per_atom": -9}, "structure": {"cell": {"a": 5.628, "c": 11.288}, "sites": [["Y", "4c", 0, 0.5, 0], ["Y", "4e", 0, 0, 0.2508], ["Ga", "2a", 0, 0, 0], ["S", "2b", 0, 0, 0.5], ["S", "4d", 0, 0.5, 0.25]], "relaxed_in": "r²SCAN", "before_relaxation": {"source": "a calculated one, made by putting other elements into a structure from the Materials Project or the Crystallography Open Database and relaxing it with the learned potential PET-OMat", "space_group": "I4/mmm", "cell": {"a": 5.638, "c": 11.261}, "sites": [["Y", "4c", 0, 0.5, 0], ["Y", "4e", 0, 0, 0.2524], ["Ga", "2a", 0, 0, 0], ["S", "2b", 0, 0, 0.5], ["S", "4d", 0, 0.5, 0.25]]}}, "notes_on_the_results": {"notes": ["Through its 4 S, Y1 shares edges with 4 Y, and corners with 12 Y (Y–S–Y 90 to 180°). Through its 5 S, Y2 shares edges with 8 Y, and corners with 9 Y (Y–S–Y 90 to 180°). That count leaves out Ga.", "The relaxed crystal is itself among the listed phases, one from Alexandria.", "No lower state came from starting with parallel spins."]}, "run_times": {"relaxation_and_ground_state": ["The learned potential PET-MAD, first guess at the structure, which DFT may not use (8 atoms): 13 s on 4 vCPUs (AMD EPYC).", "r²SCAN single point, 5 runs (8 atoms): from 8 s (200 k-points, light settings) to 14 s (600 k-points) on 4 vCPUs (AMD EPYC), summing to 57 s.", "r²SCAN relaxation (8 atoms, 200 k-points, 5 steps): 15 s on 4 vCPUs (AMD EPYC).", "r²SCAN single point with band energies (8 atoms, 245 k-points, bands at 114 k-points): 18 s on 4 vCPUs (AMD EPYC).", "Together these used 6.9 vCPU-minutes."]}}